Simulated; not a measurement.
{"material": "amorphous SiO₂/largely crystalline HfO₂ with an oxide layer of 75% C and 25% Ag", "family": "dipole layers between amorphous silica and largely crystalline hafnia", "design": {"dopant": "C", "codopant": "Ag", "share": 25}, "added_cations_1e14_per_cm2": {"Ag": 1.81, "C": 5.44}, "method": "Learned potentials made this structure. NEP89 quenched the two films, and PET-MAD relaxed them, and then, with every mass set to 25 u, melted the middle of the stack at 5000 K, held it at 3200 K for 4.5 ps, cooled it to 1400 K in 9 ps and then to 100 K, and relaxed it. r²SCAN at 500 eV (PAW, Γ point, dipole correction) then relaxed it for up to 12 steps, towards 0.12 eV/Å. Atoms tagged 0 stayed where the potentials put them, and those tagged 2 moved as one body. The undoped stacks' and crystalline oxides' values were calculated beforehand in the DFT code, with the same PAW files. A threshold shift is the vacuum step of a blank, which is the same stack with a layer of HfO₂, less this stack's. In trials with C alone, no chain of bonds joined the silica to the hafnia in 12 of 16 cells. The shift of such a cell is that of two separate faces with the oxide between them, and not of a bonded gate stack. About half of the carbon was free CO₂.", "check_against_measurements": "This method missed its check: for six elements, differences between mean shifts were 0.32 V off, where 0.25 was allowed and predicting no change gives 0.44. That supports a large change's direction, and not its size. The other quantities are unchecked. No measured shift was compared for Ag. No measured shift was compared for C.", "limits": "There is no silicon channel, gate metal or fixed charge, and the layer was put at the interface by hand. The potentials have no explicit long-range electrostatics. PET-MAD's energies favour large dipoles more than r²SCAN's do, so it probably exaggerates differences between layers. The slab's free faces can set its gap. The melt's height is fixed by an assumed volume for each oxide, which the added thickness mostly repeats.", "note": "This is one small glass. Its step scatters from glass to glass by 0.6 to 1.2 V, depending on the layer, so only the mean of many is a prediction. A state's shares are as the DFT code divides it among the atoms, and another division would give other shares.", "zero_of_the_shifts": "The blank only adds HfO₂ to HfO₂, which should shift nothing, yet its vacuum step lies 0.26 ± 0.05 V from that of the stack with no layer, for an unknown cause. So the zero of these shifts is unsure by about that much, and those from the blank were mostly more negative than the measured ones.", "threshold_shift_of_all_cells_V": {"mean": -0.97, "standard_error": 0.121, "cells": 117, "mean_from_the_stack_with_no_layer": -0.696}, "r2SCAN": {"vacuum_step_hafnia_less_silica_eV": -1.359, "slab_gap_eV": 3.743, "highest_filled_state_shares": {"O": 0.37, "Si": 0.0, "Hf": 0.02, "C": 0.01, "Ag": 0.6}, "lowest_empty_state_shares": {"O": 0.4, "Si": 0.0, "Hf": 0.59, "C": 0.01, "Ag": 0.01}, "threshold_shift_V": -0.644, "largest_force_left_eV_per_angstrom": 0.289, "dopants": {"Ag": {"effective_coordination_number": 5.15, "oxygen_bond_angstrom": 2.523, "share_of_its_oxygens_on_Si": 0.1, "share_of_its_oxygens_on_Hf": 0.7}, "C": {"effective_coordination_number": 2.37, "oxygen_bond_angstrom": 1.219, "share_of_its_oxygens_on_Si": 0.13, "share_of_its_oxygens_on_Hf": 0.33}}, "Si_O_Si_bridges": 45, "oxygens_on_one_Si": 6, "O_O_bonds": 0}, "structure_from_the_learned_potentials": {"cell_angstrom": [10.5, 10.5, 31.0], "elements": "O O Si O Si Si Si O O O O Si O O O O O O O Si O Si O Si O Si Si O O Si O Si O O O O O Si O O Si O Si Si O O Si O O O O Si Si O O O Si O Si O O O O O O O O Si O Si Si O Hf O O Hf O Hf O O Hf O Hf O O O O O Hf Hf O O Hf O O O O Hf O O Hf O O O O O O O Hf Hf O O O O Hf O Hf O Hf Hf O O Hf Hf Hf O O Hf O O Hf O Hf O O O O Hf O Hf O O O O C C O Ag O O O O O O O O Ag C C O O C C O O", "tags": "011100011011011010010101011011011011110001000101111110110001100010011101221111111222212112211211212112111122122121222221122211212222211122112121111111111111111111111", "positions_angstrom": [[1.367, 3.552, 9.499], [0.646, 5.444, 11.167], [6.9, 4.854, 10.104], [4.03, 2.106, 12.515], [2.68, 0.043, 7.704], [1.785, 3.06, 8.002], [7.221, 2.867, 6.387], [4.818, 10.265, 17.859], [9.042, 9.478, 11.434], [1.906, 1.447, 7.936], [6.488, 8.536, 11.509], [5.04, 8.389, 12.215], [5.672, 4.278, 9.091], [8.065, 8.895, 16.877], [5.212, 7.106, 13.201], [3.459, 10.0, 9.05], [1.6, 10.362, 17.928], [0.466, 3.497, 7.077], [2.461, 7.602, 9.029], [1.284, 0.147, 13.91], [6.526, 1.433, 5.986], [0.702, 9.758, 16.735], [8.234, 2.994, 7.74], [7.49, 9.738, 11.12], [9.153, 5.465, 7.01], [5.758, 5.623, 12.787], [7.068, 1.047, 13.774], [6.089, 9.77, 7.22], [7.149, 0.392, 12.255], [4.243, 0.764, 13.42], [8.081, 5.749, 9.328], [0.09, 9.093, 11.363], [0.743, 2.791, 11.71], [5.876, 3.805, 6.6], [0.356, 1.504, 13.99], [0.957, 9.904, 12.48], [5.961, 5.673, 11.165], [1.471, 4.029, 10.967], [10.291, 7.312, 8.323], [7.688, 7.738, 7.798], [4.943, 3.433, 7.911], [7.852, 0.379, 15.035], [8.811, 6.591, 8.131], [9.366, 3.856, 6.857], [3.839, 0.305, 6.556], [3.84, 8.167, 11.144], [5.399, 0.698, 6.952], [3.009, 4.202, 11.387], [9.675, 3.886, 13.345], [7.233, 5.158, 13.364], [4.656, 4.547, 13.344], [0.547, 2.963, 13.302], [8.099, 3.876, 12.795], [5.242, 8.067, 9.01], [7.79, 3.881, 11.154], [1.13, 9.657, 15.165], [3.756, 8.474, 9.581], [8.5, 3.417, 5.468], [6.584, 8.789, 8.388], [4.591, 9.799, 12.842], [2.041, 3.571, 13.744], [1.533, 9.385, 7.407], [3.312, 3.668, 7.701], [7.314, 9.8, 9.436], [5.532, 1.082, 14.34], [0.505, 9.265, 9.8], [5.182, 1.82, 8.143], [8.328, 10.475, 16.556], [7.529, 2.559, 13.517], [3.445, 3.605, 12.828], [1.046, 8.33, 8.586], [0.366, 8.211, 17.123], [8.332, 9.648, 23.998], [4.834, 0.583, 25.525], [6.873, 4.056, 19.814], [1.248, 5.43, 20.249], [1.451, 4.176, 21.855], [4.882, 0.09, 20.266], [8.363, 9.414, 21.852], [7.378, 6.572, 18.849], [9.955, 8.081, 21.33], [10.079, 5.516, 23.716], [1.327, 4.397, 24.002], [3.082, 0.26, 23.713], [3.08, 5.507, 23.707], [10.086, 4.0, 19.972], [10.082, 0.265, 23.705], [1.021, 9.432, 21.53], [1.425, 0.175, 19.929], [6.581, 6.983, 25.098], [1.329, 0.582, 25.526], [4.709, 1.526, 21.685], [6.544, 8.045, 21.459], [1.327, 3.024, 25.476], [8.377, 5.979, 16.998], [10.09, 1.078, 19.846], [4.826, 3.025, 25.48], [8.15, 0.264, 19.884], [3.079, 2.981, 23.52], [4.888, 9.392, 21.922], [6.493, 2.834, 21.377], [8.328, 5.836, 25.532], [10.09, 6.536, 19.633], [3.162, 9.434, 20.04], [1.475, 1.622, 21.432], [1.218, 6.877, 21.642], [10.08, 8.239, 23.519], [6.58, 8.237, 23.515], [8.417, 5.19, 20.26], [10.081, 6.986, 25.104], [4.831, 5.834, 25.521], [4.796, 4.055, 21.852], [10.082, 2.989, 23.518], [2.668, 3.688, 19.54], [3.082, 6.98, 25.095], [3.081, 8.233, 23.511], [10.082, 1.732, 25.1], [6.582, 0.264, 23.708], [6.582, 1.73, 25.103], [3.149, 7.829, 21.292], [8.266, 1.634, 21.455], [8.332, 0.582, 25.526], [1.331, 9.647, 23.997], [3.081, 1.73, 25.104], [10.091, 2.549, 21.384], [4.943, 6.937, 21.246], [8.33, 8.277, 25.471], [3.167, 2.839, 21.497], [4.83, 8.275, 25.469], [8.333, 3.024, 25.473], [4.83, 4.392, 24.001], [6.582, 5.512, 23.71], [8.331, 4.399, 24.003], [8.225, 7.934, 13.996], [6.512, 9.351, 19.913], [0.091, 7.477, 11.688], [1.333, 8.276, 25.47], [4.832, 9.646, 23.997], [6.366, 1.425, 19.853], [9.214, 7.714, 17.968], [1.333, 5.835, 25.527], [3.782, 2.898, 17.733], [6.576, 2.985, 23.522], [8.339, 4.101, 21.937], [7.278, 5.918, 17.668], [9.069, 7.206, 14.313], [9.918, 0.24, 16.64], [6.508, 2.778, 17.743], [8.794, 3.197, 16.381], [2.814, 0.61, 14.116], [6.243, 5.33, 17.329], [2.823, 6.495, 19.738], [0.385, 4.091, 16.831], [9.926, 6.498, 14.633], [7.745, 0.763, 17.851], [9.385, 9.025, 19.528], [4.633, 5.754, 18.798], [0.992, 6.513, 11.909], [3.246, 2.745, 18.797], [3.26, 1.576, 19.506], [4.674, 8.229, 16.764], [4.746, 9.24, 17.304], [9.838, 3.648, 16.604], [8.205, 6.821, 21.451], [1.915, 6.578, 12.664]]}, "structure_after_r2SCAN": {"cell_angstrom": [10.5, 10.5, 31.0], "elements": "O O Si O Si Si Si O O O O Si O O O O O O O Si O Si O Si O Si Si O O Si O Si O O O O O Si O O Si O Si Si O O Si O O O O Si Si O O O Si O Si O O O O O O O O Si O Si Si O Hf O O Hf O Hf O O Hf O Hf O O O O O Hf Hf O O Hf O O O O Hf O O Hf O O O O O O O Hf Hf O O O O Hf O Hf O Hf Hf O O Hf Hf Hf O O Hf O O Hf O Hf O O O O Hf O Hf O O O O C C O Ag O O O O O O O O Ag C C O O C C O O", "tags": "011100011011011010010101011011011011110001000101111110110001100010011101221111111222212112211211212112111122122121222221122211212222211122112121111111111111111111111", "positions_angstrom": [[1.367, 3.552, 9.499], [0.489, 5.561, 11.046], [6.876, 4.884, 10.104], [3.584, 2.077, 12.38], [2.68, 0.043, 7.704], [1.785, 3.06, 8.002], [7.221, 2.867, 6.387], [3.868, 10.032, 17.372], [8.964, 9.706, 11.443], [1.906, 1.447, 7.936], [6.466, 8.626, 11.6], [4.997, 8.445, 12.264], [5.672, 4.278, 9.091], [7.272, 8.671, 16.46], [5.133, 7.112, 13.19], [3.459, 10.0, 9.05], [0.809, 10.186, 17.63], [0.466, 3.497, 7.077], [2.461, 7.602, 9.029], [1.094, 0.172, 13.845], [6.526, 1.433, 5.986], [-0.011, 9.565, 16.415], [8.234, 2.994, 7.74], [7.398, 9.845, 11.091], [9.153, 5.465, 7.01], [5.664, 5.627, 12.754], [6.752, 1.157, 13.53], [6.089, 9.77, 7.22], [6.862, 0.612, 11.979], [3.978, 0.818, 13.358], [8.081, 5.749, 9.328], [-0.027, 9.189, 11.323], [0.592, 2.937, 11.7], [5.876, 3.805, 6.6], [0.241, 1.567, 13.936], [0.907, 10.006, 12.363], [5.916, 5.717, 11.138], [1.331, 4.146, 10.929], [10.291, 7.312, 8.323], [7.688, 7.738, 7.798], [4.943, 3.433, 7.911], [7.283, 0.128, 14.632], [8.811, 6.591, 8.131], [9.366, 3.856, 6.857], [3.839, 0.305, 6.556], [3.834, 8.248, 11.153], [5.399, 0.698, 6.952], [2.841, 4.372, 11.407], [9.563, 3.952, 13.393], [7.125, 5.177, 13.359], [4.584, 4.488, 13.248], [0.43, 3.048, 13.302], [8.017, 3.919, 12.802], [5.242, 8.067, 9.01], [7.743, 3.916, 11.16], [0.697, 9.595, 14.957], [3.756, 8.474, 9.581], [8.5, 3.417, 5.468], [6.584, 8.789, 8.388], [4.525, 9.844, 12.936], [1.911, 3.658, 13.756], [1.533, 9.385, 7.407], [3.312, 3.668, 7.701], [7.314, 9.8, 9.436], [5.249, 1.459, 14.12], [0.505, 9.265, 9.8], [5.182, 1.82, 8.143], [7.606, 10.236, 16.179], [7.494, 2.564, 13.486], [3.274, 3.648, 12.785], [1.046, 8.33, 8.586], [-0.404, 8.015, 16.719], [7.358, 9.373, 23.518], [3.86, 0.309, 25.045], [5.885, 3.819, 19.328], [0.33, 5.162, 19.736], [0.481, 3.913, 21.365], [3.935, -0.173, 19.795], [7.399, 9.144, 21.37], [6.532, 6.305, 18.28], [9.012, 7.788, 20.875], [9.106, 5.241, 23.236], [0.354, 4.122, 23.522], [2.108, -0.015, 23.233], [2.107, 5.233, 23.227], [9.117, 3.735, 19.477], [9.108, -0.01, 23.225], [0.059, 9.162, 21.166], [0.453, -0.094, 19.594], [5.608, 6.709, 24.618], [0.356, 0.307, 25.046], [3.767, 1.256, 21.227], [5.598, 7.788, 20.98], [0.354, 2.75, 24.996], [7.61, 5.766, 16.452], [9.147, 0.834, 19.434], [3.853, 2.751, 25.0], [7.217, 0.001, 19.451], [2.106, 2.707, 23.04], [3.949, 9.112, 21.444], [5.534, 2.571, 20.89], [7.355, 5.561, 25.052], [9.171, 6.265, 19.151], [2.2, 9.172, 19.638], [0.534, 1.368, 21.01], [0.279, 6.602, 21.148], [9.107, 7.964, 23.039], [5.607, 7.962, 23.035], [7.458, 4.928, 19.749], [9.108, 6.711, 24.624], [3.857, 5.56, 25.041], [3.829, 3.799, 21.369], [9.108, 2.714, 23.038], [1.722, 3.43, 19.056], [2.108, 6.706, 24.615], [2.107, 7.959, 23.031], [9.109, 1.458, 24.62], [5.609, -0.01, 23.228], [5.608, 1.456, 24.623], [2.214, 7.535, 20.82], [7.303, 1.385, 21.001], [7.359, 0.308, 25.046], [0.357, 9.373, 23.517], [2.108, 1.456, 24.624], [9.131, 2.315, 20.914], [4.018, 6.656, 20.745], [7.357, 8.003, 24.992], [2.224, 2.584, 21.02], [3.857, 8.001, 24.989], [7.359, 2.749, 24.994], [3.857, 4.118, 23.521], [5.608, 5.237, 23.23], [7.358, 4.125, 23.524], [8.467, 8.035, 13.845], [5.568, 9.089, 19.43], [-0.131, 7.567, 11.644], [0.36, 8.001, 24.99], [3.859, 9.372, 23.517], [5.428, 1.158, 19.38], [8.414, 7.469, 17.506], [0.36, 5.56, 25.047], [2.973, 2.681, 17.32], [5.602, 2.711, 23.043], [7.376, 3.85, 21.442], [6.488, 5.652, 17.086], [9.223, 7.199, 14.127], [9.191, -0.0, 16.273], [5.56, 2.485, 17.194], [8.316, 2.966, 16.423], [2.64, 0.518, 14.189], [5.483, 5.027, 16.735], [1.908, 6.224, 19.255], [-0.184, 4.106, 16.764], [9.98, 6.373, 14.417], [6.94, 0.537, 17.42], [8.541, 8.782, 19.091], [3.906, 5.377, 18.493], [0.82, 6.633, 11.799], [2.375, 2.505, 18.351], [2.383, 1.351, 19.068], [3.515, 8.045, 16.22], [3.684, 9.029, 16.794], [9.312, 3.536, 16.591], [7.256, 6.558, 20.938], [1.766, 6.733, 12.521]]}, "run_times": ["melt and quench of 2 cells with the learned potential PET-MAD, 64 runs (165 atoms): 2,186 to 5,695 s each on 4 vCPUs (AMD EPYC, Intel Xeon).", "r²SCAN relaxation, 126 runs (165 atoms): 220 to 1,682 s each on 16 vCPUs (AMD EPYC, Intel Xeon).", "HSE06 single point, 4 runs (165 atoms): 579 to 944 s each on 16 vCPUs (AMD EPYC, Intel Xeon)."]}